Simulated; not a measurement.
{"formula": "HfS2", "space_group": "P-3m1", "property": "a dopant's or impurity's charge states, levels and formation energy", "of": {"defect": "Cu on Hf's site"}, "series": ["Guests on Hf's site in HfS2 (P-3m1)", "Cu on Hf's site in different crystals"], "results": {"r²SCAN+rVV10": {"method": {"name": "r²SCAN+rVV10 supercell at one k-point, searched from several starting structures in PBEsol, corrected for its size, and set against HSE06's band edges, with the energies of the states that are stable or nearly so from a larger supercell of 108 atoms at four k-points", "program": "VASP 6.6.1 for the supercells and the alignment of the band edges, and our DFT code for the host's permittivities, gap in HSE06 and competing phases, with our own scripts for the search, the relaxations and the size correction", "known_error": "As it's run here, against 45 measured levels of 3d metals on a site (19 in Si or Ge), this method was 0.21 eV off on average, or 17% of the gap (101% at worst), and mostly too high, where guessing mid-gap is 24% off. Any that it didn't find in the gap (8) count as at its edge. That missed our pass mark, since it often mistook the change from one guest to another. As it's run here, 30 levels of 3d metals were 0.19 eV from measured ones on average, or 22% of their mean depth, and mostly too high. Any that it didn't find in the gap (1) count as at its edge. The tests of the method as it's run here weren't blind: the calculation, and our rules for which values count, were refined after results on those cases had been seen, though nothing was fitted to them. With earlier builds and no larger supercell, a blind test passed our mark on 28 levels of Ti to Cu, nearly all in tetrahedral semiconductors, whose depths were 0.18 eV from measured ones on average (21% of the mean depth), though both in gaps of over 3.5 eV were 0.8 eV too high. Formation energies were checked only for 8 interstitial 3d metals in Si, and were 0.43 eV (16%) from measured ones on average, and mostly too low.", "formation_energies": "They are VASP's, all lowered by 0.10 eV, which is our DFT code's difference from it on single points at a charge of −1, each with its own elements. That is because VASP's PAW files here are lighter."}, "values": {"host_band_gap_in_HSE06_eV": 1.85, "stable_charges": [1, 0, -1, -2, -3], "transition_levels": [{"charges": "+1/0", "above_valence_band_eV": 0.07, "below_conduction_band_eV": 1.79}, {"charges": "0/-1", "above_valence_band_eV": 0.3, "below_conduction_band_eV": 1.56}, {"charges": "-1/-2", "above_valence_band_eV": 0.96, "below_conduction_band_eV": 0.89}, {"charges": "-2/-3", "above_valence_band_eV": 1.49, "below_conduction_band_eV": 0.37}], "formation_energy_with_fermi_level_at_valence_band_top_eV": {"+1": 2.34, "0": 2.41, "-1": 2.71, "-2": 3.67, "-3": 5.15}, "formation_energy_with_fermi_level_in_mid_gap_eV": 1.78, "growth_for_these_energies": {"favours_the_defect": "most", "chemical_potentials_from_elements_at_0_K_eV": {"Cu": -0.41, "Hf": -5.1}, "in_equilibrium_with": ["solid CuS from the Materials Project", "solid HfS₃ from the Materials Project"]}, "unpaired_electrons": {"+1": 0, "0": 1, "-1": null, "-2": 1, "-3": 0}}, "bader_charges": {"method": "Bader's partition of r²SCAN+rVV10's density in our DFT code, on VASP's structures and spins, in units of e. They are usually much smaller than formal charges.", "by_the_cell's_charge": {"+1": {"guest": 0.66, "atom_that_it_replaces": 2.25, "nearest_neighbours": [{"element": "S", "count": 4, "mean_charge": -0.79, "in_the_perfect_crystal": -1.12}]}, "0": {"guest": 0.82, "atom_that_it_replaces": 2.25, "nearest_neighbours": [{"element": "S", "count": 6, "mean_charge": -0.89, "in_the_perfect_crystal": -1.12}]}, "−1": {"guest": 0.85, "atom_that_it_replaces": 2.25, "nearest_neighbours": [{"element": "S", "count": 6, "mean_charge": -0.98, "in_the_perfect_crystal": -1.12}]}, "−2": {"guest": 0.78, "atom_that_it_replaces": 2.25, "nearest_neighbours": [{"element": "S", "count": 6, "mean_charge": -1.06, "in_the_perfect_crystal": -1.12}]}, "−3": {"guest": 0.51, "atom_that_it_replaces": 2.25, "nearest_neighbours": [{"element": "S", "count": 3, "mean_charge": -1.07, "in_the_perfect_crystal": -1.12}]}}}, "second_code": {"method": "Our DFT code repeated the stable states in r²SCAN+rVV10 as single points on VASP's structures and spins, with its own PAW files and its own energies of the elements. It then searched each for a lower electronic state, with the spin free and the atoms held. The structures, the band edges, any change in a larger supercell and any hydrogen-like estimate are taken from the first calculation, so those aren't checked.", "levels_above_valence_band": {"(+1/0)": {"VASP_eV": 0.07, "dft_eV": 0.03, "difference_as_percent_of_the_gap": -2.2}, "(0/−1)": {"VASP_eV": 0.3, "dft_eV": 0.29, "difference_as_percent_of_the_gap": -0.2}, "(−1/−2)": {"VASP_eV": 0.96, "dft_eV": 0.95, "difference_as_percent_of_the_gap": -0.6}, "(−2/−3)": {"VASP_eV": 1.49, "dft_eV": 1.48, "difference_as_percent_of_the_gap": -0.5}}, "formation_energy_from_the_elements_in_mid_gap": {"VASP_eV": 6.57, "dft_eV": 6.47, "difference_as_percent": -1.5}, "search_by_charge": {"+1": "It found no state more than 0.05 eV lower.", "0": "It found no state more than 0.05 eV lower.", "−1": "It found no state more than 0.05 eV lower.", "−2": "It found no state more than 0.05 eV lower.", "−3": "It found no state more than 0.05 eV lower."}}, "g0w0": {"method": "Our DFT code ran G₀W₀ from r²SCAN, without spin–orbit coupling, on the host's own cell, with a k-mesh of 5×5×3, and on the defect's closed shells, with the supercell's 54 sites and one k-point. A closed shell's quasiparticle gives the level with the atoms held, and our own code corrects that for the cell's size, taking its charge as a point. VASP's energy of the relaxation that follows is added where an electron leaves, and subtracted where one arrives. A level that takes several electrons at once is the mean of its steps. These levels weren't converged in the cell's size or checked against measurements, and a d or f level can depend strongly on the functional from which G₀W₀ starts.", "host's_gap_eV": 2.15, "levels": {"(+1/0)": {"r²SCAN+rVV10's_level_as_percent_of_HSE06's_gap": 4, "doubt": "Our DFT code warned of this quasiparticle, or it mixes several of r²SCAN's orbitals.", "G₀W₀'s_level_above_its_valence_band_eV": 0.13, "as_percent_of_its_gap": 6, "steps": [{"from_charge": 1, "to_charge": 0, "G₀W₀'s_level_with_the_atoms_held_eV": 0.53, "r²SCAN+rVV10's_relaxation_energy_eV": 0.21, "change_in_a_larger_supercell_eV": -0.19}]}}}}, "HSE06": {"method": {"name": "HSE06 supercell at one k-point, with the atoms relaxed from where r²SCAN+rVV10 left them after a search in PBEsol, and also from where the other hybrid did, and corrected for its size, with r²SCAN+rVV10's changes of energy in a larger supercell of 108 atoms at four k-points", "program": "Our DFT code, after the semilocal runs in VASP 6.6.1, with our own scripts for the search, the relaxations and the size correction", "known_error": "As it's run here, against 45 measured levels of 3d metals on a site (19 in Si or Ge), this method was 0.18 eV off on average, or 16% of the gap (101% at worst), where guessing mid-gap is 24% off. Any that it didn't find in the gap (7) count as at its edge. That missed our pass mark, since it often mistook the change from one guest to another. As it's run here, 30 levels of 3d metals were 0.18 eV from measured ones on average, or 21% of their mean depth. Any that it didn't find in the gap (5) count as at its edge. The tests of the method as it's run here weren't blind: the calculation, and our rules for which values count, were refined after results on those cases had been seen, though nothing was fitted to them."}, "values": {"host_band_gap_eV": 1.86, "stable_charges": [1, -1, -2, -3], "further_charges_may_be_stable": true, "transition_levels": [{"charges": "+1/-1", "above_valence_band_eV": 0.18, "below_conduction_band_eV": 1.69}, {"charges": "-1/-2", "above_valence_band_eV": 0.8, "below_conduction_band_eV": 1.06}, {"charges": "-2/-3", "above_valence_band_eV": 1.67, "below_conduction_band_eV": 0.2}], "capture_of_a_carrier": {"charge_before": -1, "captures": "electron", "zero_phonon_line_eV": 1.06, "relaxation_energy_eV": 0.51, "mean_phonon_energy_meV": 30, "huang_rhys_factor": 17.1, "classical_barrier_to_nonradiative_capture_eV": 0.15, "emission_peak_if_radiative_eV": 0.56, "emission_width_at_300_K_eV": 0.4}}}, "DD-RSH-CAM": {"method": {"name": "DD-RSH-CAM supercell at one k-point, with the atoms relaxed from where r²SCAN+rVV10 left them after a search in PBEsol, and also from where the other hybrid did, and corrected for its size, with r²SCAN+rVV10's changes of energy in a larger supercell of 108 atoms at four k-points", "program": "Our DFT code, after the semilocal runs in VASP 6.6.1, with our own scripts for the search, the relaxations and the size correction", "known_error": "As it's run here, against 42 measured levels of 3d metals on a site (19 in Si or Ge), this method was 0.23 eV off on average, or 19% of the gap (89% at worst), where guessing mid-gap is 24% off. Any that it didn't find in the gap (7) count as at its edge. That missed our pass mark, since it often mistook the change from one guest to another. It gave no value for 3 more. As it's run here, 27 levels of 3d metals were 0.44 eV from measured ones on average, or 51% of their mean depth. We count that as a miss. Any that it didn't find in the gap (7) count as at its edge. It gave no value for 3 more, which may be the harder ones. The tests of the method as it's run here weren't blind: the calculation, and our rules for which values count, were refined after results on those cases had been seen, though nothing was fitted to them."}, "values": {"host_band_gap_eV": 2.07, "stable_charges": [0, -1, -2], "transition_levels": [{"charges": "0/-1", "above_valence_band_eV": 0.24, "below_conduction_band_eV": 1.83}, {"charges": "-1/-2", "above_valence_band_eV": 0.47, "below_conduction_band_eV": 1.6}], "capture_of_a_carrier": {"check_of_the_relaxation_energy": {"method": "r²SCAN+rVV10 in VASP, on its own structures, corrected for each cell's size", "in_the_first_supercell_at_one_k_point_eV": 0.4, "in_108_atoms_with_four_k_points_eV": 0.44}, "charge_before": -1, "captures": "electron", "zero_phonon_line_eV": 1.6, "relaxation_energy_eV": 0.4, "mean_phonon_energy_meV": 26, "huang_rhys_factor": 15.5, "classical_barrier_to_nonradiative_capture_eV": 0.91, "emission_peak_if_radiative_eV": 1.2, "emission_width_at_300_K_eV": 0.35}}}}, "formation_energy_from_the_elements_in_mid_gap": {"about": "The guest comes from its element at 0 K, and any atom that it replaces returns to its own, so no compound limits their chemical potentials. The Fermi level is in the middle of HSE06's gap, and each method has its own lowest charge there. The elements have r²SCAN's structures and magnetic orders in each method, but for weak moments and moves worth under 0.05 eV, and any change that r²SCAN found in a larger supercell is added in each. Unless it's noted otherwise, the r²SCAN and rev-vdW-DF2 values are VASP's, shifted by our DFT code's difference from it on single points in r²SCAN. The HSE06 value comes from the same code and supercells as its levels, with no dispersion forces. The rev-vdW-DF2 value comes from single points in VASP on r²SCAN's structures and spins, at each charge within 0.5 eV of the lowest in r²SCAN. HSE06's and rev-vdW-DF2's formation energies haven't been checked against measurements. The charge in mid-gap is −1 in r²SCAN+rVV10, −2 in HSE06, −2 in rev-vdW-DF2. HSE06's value rests on elemental Hf, and a hybrid is poorly suited to a metal with partly filled d bands.", "r²SCAN+rVV10": {"program": "VASP, shifted towards our DFT code", "charge": -1, "energy_eV": 6.47}, "HSE06": {"program": "our DFT code", "charge": -2, "energy_eV": 6.49, "by_charge_with_fermi_level_at_valence_band_top_eV": {"+1": 7.2, "−1": 7.55, "−2": 8.35, "−3": 10.02}}, "rev-vdW-DF2": {"program": "VASP, shifted towards our DFT code", "charge": -2, "energy_eV": 6.01}, "agreement": {"on_the_sign": "they agree", "spread_eV": 0.48, "spread_as_percent_of_the_mean_size": 8}}, "explaining_quantities": {"about": "These are for the first supercell, and the charges that came out stable, except those whose energy is only an estimate. Each functional relaxes from the last one's structure, and stops once it's predicted to gain under 8 meV more (16 in r²SCAN, after its first step), so distances may be a few hundredths of an Å off its own minimum, or still the last one's. One k-point can split bonds that should be equal, by as much as 6% for a soft centre in a narrow gap, and so a splitting of that size doesn't show a real distortion. A guest's move off its site may be false too. Orbitals are Kohn–Sham ones at the supercell's one k-point, which misses the band edges, and count from that functional's own valence-band top with no correction for the cell's charge, so they aren't transition levels. The nearest atoms needn't all be bonded.", "host_band_edges_on_r²SCAN+rVV10's_structure_with_the_mean_potentials_aligned": {"r²SCAN+rVV10": {"valence_band_top_eV": 0.0, "conduction_band_bottom_eV": 1.35}, "HSE06": {"valence_band_top_eV": -0.3, "conduction_band_bottom_eV": 1.55}}, "host_static_permittivity_in_r²SCAN_principal_values": [5.4, 35.5, 35.5], "r²SCAN+rVV10": {"moments_and_shares": "within VASP's atomic spheres", "nearest_atoms_of_the_replaced_atom_Å": {"S": [2.54, 2.54, 2.54, 2.54, 2.54, 2.54]}, "by_charge": {"+1": {"nearest_atoms_Å": {"S": [2.21, 2.23, 2.31, 2.33, 2.92], "Hf": [3.01]}, "guest_off_its_site_Å": 1.13, "largest_move_of_a_host_atom_Å": 0.96, "the_cell's_moment_μB": 0, "highest_filled_orbital": {"eV": -0.29, "percent_on_the_guest": 7}, "lowest_empty_orbital": {"eV": 0.02, "percent_on_the_guest": 27}}, "0": {"nearest_atoms_Å": {"S": [2.34, 2.34, 2.36, 2.37, 2.56, 2.59]}, "guest_off_its_site_Å": 0.02, "largest_move_of_a_host_atom_Å": 0.21, "the_cell's_moment_μB": 1, "moment_on_the_guest_μB": 0.23, "highest_filled_orbital": {"eV": -0.14, "percent_on_the_guest": 0}, "lowest_empty_orbital": {"eV": 0.17, "percent_on_the_guest": 31}}, "-1": {"is_settled": false, "nearest_atoms_Å": {"S": [2.46, 2.46, 2.47, 2.47, 2.48, 2.48]}, "guest_off_its_site_Å": 0.0, "largest_move_of_a_host_atom_Å": 0.08, "the_cell's_moment_μB": 2, "moment_on_the_guest_μB": 0.56, "highest_filled_orbital": {"eV": 0.07, "percent_on_the_guest": 22}, "lowest_empty_orbital": {"eV": 0.81, "percent_on_the_guest": 40}}, "-2": {"nearest_atoms_Å": {"S": [2.42, 2.42, 2.43, 2.43, 2.75, 2.78]}, "guest_off_its_site_Å": 0.01, "largest_move_of_a_host_atom_Å": 0.23, "the_cell's_moment_μB": 1, "moment_on_the_guest_μB": 0.4, "highest_filled_orbital": {"eV": 0.77, "percent_on_the_guest": 47}, "lowest_empty_orbital": {"eV": 1.38, "percent_on_the_guest": 1}}, "-3": {"nearest_atoms_Å": {"S": [2.27, 2.28, 2.33, 2.9], "Hf": [2.85, 2.97]}, "guest_off_its_site_Å": 0.8, "largest_move_of_a_host_atom_Å": 0.19, "the_cell's_moment_μB": 0, "highest_filled_orbital": {"eV": 1.09, "percent_on_the_guest": 50}, "lowest_empty_orbital": {"eV": 1.29, "percent_on_the_guest": 1}}}}, "HSE06": {"moments_and_shares": "Hirshfeld's and Voronoi's, in our DFT code", "nearest_atoms_of_the_replaced_atom_Å": {"S": [2.54, 2.54, 2.54, 2.54, 2.54, 2.54]}, "by_charge": {"+1": {"nearest_atoms_Å": {"S": [2.19, 2.22, 2.3, 2.34, 2.89], "Hf": [3.07]}, "guest_off_its_site_Å": 1.18, "largest_move_of_a_host_atom_Å": 0.9, "the_cell's_moment_μB": 0, "highest_filled_orbital": {"eV": -0.32, "percent_on_the_guest": 2}, "lowest_empty_orbital": {"eV": 0.34, "percent_on_the_guest": 22}}, "-1": {"nearest_atoms_Å": {"S": [2.3, 2.3, 2.32, 2.32, 2.83, 2.85]}, "guest_off_its_site_Å": 0.01, "largest_move_of_a_host_atom_Å": 0.31, "the_cell's_moment_μB": 0, "highest_filled_orbital": {"eV": 0.0, "percent_on_the_guest": 4}, "lowest_empty_orbital": {"eV": 1.49, "percent_on_the_guest": 26}}, "-2": {"nearest_atoms_Å": {"S": [2.42, 2.42, 2.44, 2.44, 2.75, 2.78]}, "guest_off_its_site_Å": 0.01, "largest_move_of_a_host_atom_Å": 0.23, "the_cell's_moment_μB": 1, "moment_on_the_guest_μB": 0.49, "highest_filled_orbital": {"eV": 0.53, "percent_on_the_guest": 12}, "lowest_empty_orbital": {"eV": 1.89, "percent_on_the_guest": 0}}, "-3": {"nearest_atoms_Å": {"S": [2.29, 2.3, 2.36, 2.93], "Hf": [2.88, 2.98]}, "guest_off_its_site_Å": 0.77, "largest_move_of_a_host_atom_Å": 0.19, "the_cell's_moment_μB": 0, "highest_filled_orbital": {"eV": 0.98, "percent_on_the_guest": 26}, "lowest_empty_orbital": {"eV": 1.78, "percent_on_the_guest": 0}}}}, "DD-RSH-CAM": {"moments_and_shares": "Hirshfeld's and Voronoi's, in our DFT code", "nearest_atoms_of_the_replaced_atom_Å": {"S": [2.54, 2.54, 2.54, 2.54, 2.54, 2.54]}, "by_charge": {"0": {"nearest_atoms_Å": {"S": [2.36, 2.37, 2.38, 2.4, 2.62, 2.82]}, "guest_off_its_site_Å": 0.26, "largest_move_of_a_host_atom_Å": 0.44, "the_cell's_moment_μB": 1, "moment_on_the_guest_μB": 0.74, "highest_filled_orbital": {"eV": -0.17, "percent_on_the_guest": 1}, "lowest_empty_orbital": {"eV": 0.88, "percent_on_the_guest": 4}}, "-1": {"nearest_atoms_Å": {"S": [2.46, 2.46, 2.48, 2.48, 2.54, 2.54]}, "guest_off_its_site_Å": 0.0, "largest_move_of_a_host_atom_Å": 0.08, "the_cell's_moment_μB": 2, "moment_on_the_guest_μB": 0.83, "highest_filled_orbital": {"eV": 0.06, "percent_on_the_guest": 2}, "lowest_empty_orbital": {"eV": 1.05, "percent_on_the_guest": 10}}, "-2": {"nearest_atoms_Å": {"S": [2.45, 2.45, 2.46, 2.46, 2.73, 2.75]}, "guest_off_its_site_Å": 0.01, "largest_move_of_a_host_atom_Å": 0.2, "the_cell's_moment_μB": 1, "moment_on_the_guest_μB": 0.78, "highest_filled_orbital": {"eV": 0.29, "percent_on_the_guest": 4}, "lowest_empty_orbital": {"eV": 2.11, "percent_on_the_guest": 0}}}}}, "structure": {"host": {"relaxed_in": "r²SCAN+rVV10", "relaxed_by": "our DFT code", "cell": {"a": 3.63, "c": 5.88}, "sites": [["Hf", "1a", 0, 0, 0], ["S", "2d", "1/3", "2/3", 0.2446]], "starting_structure": "a calculated one from the Materials Project"}, "defect_in_r²SCAN+rVV10": {"supercell_vectors_Å": [[10.891, 0.0, 0.0], [5.446, 9.432, 0.0], [0.0, 0.0, 11.76]], "the_16_nearest_atoms_from_the_guest_by_charge_Å": {"+1": [["S", 0.84, -1.93, -0.67], ["S", -1.36, 1.51, -0.9], ["S", -1.05, -0.6, 1.96], ["S", 1.91, 1.34, 0.06], ["S", 0.94, 2.1, 1.79], ["Hf", -1.04, -2.73, 0.73], ["Hf", -2.96, 0.38, 0.64], ["S", -2.94, -1.78, -0.71], ["Hf", -1.15, 3.53, 0.63], ["S", 2.68, -0.89, 2.5], ["S", -1.07, -0.74, -3.66], ["Hf", 2.56, -2.76, 1.03], ["S", -2.84, 2.42, 2.16], ["S", 0.74, 2.41, -3.66], ["Hf", 4.31, 0.26, 1.12], ["S", 2.56, -0.73, -3.64]], "0": [["S", -1.67, -0.97, 1.31], ["S", 1.68, 0.98, -1.31], ["S", -1.69, 1.0, -1.32], ["S", 1.68, -1.0, 1.33], ["S", 0.01, -2.09, -1.47], ["S", -0.01, 2.11, 1.5], ["Hf", 3.6, -0.01, 0.02], ["Hf", 1.77, 3.13, 0.11], ["Hf", -3.61, 0.01, -0.01], ["Hf", -1.78, -3.15, -0.08], ["Hf", -1.8, 3.15, 0.1], ["Hf", 1.8, -3.15, -0.06], ["S", 0.0, 4.18, -1.38], ["S", 0.0, -4.18, 1.41], ["S", 3.64, -2.09, -1.44], ["S", -3.65, -2.09, -1.45]], "-1, not settled": [["S", -1.76, 1.01, -1.4], ["S", 1.76, -1.01, 1.4], ["S", 0.0, 2.03, 1.4], ["S", 0.0, -2.04, -1.4], ["S", 1.77, 1.02, -1.41], ["S", -1.77, -1.02, 1.41], ["Hf", -1.79, -3.1, 0.0], ["Hf", 1.79, 3.1, 0.0], ["Hf", -3.58, 0.0, 0.0], ["Hf", -1.79, 3.1, 0.0], ["Hf", 3.58, -0.01, 0.0], ["Hf", 1.8, -3.1, 0.0], ["S", 3.64, 2.1, 1.42], ["S", -3.64, -2.09, -1.43], ["S", -3.64, 2.1, 1.44], ["S", 0.0, 4.2, -1.43]], "-2": [["S", -1.72, -1.04, 1.34], ["S", 1.72, 1.02, -1.35], ["S", -1.73, 1.03, -1.36], ["S", 1.73, -1.05, 1.35], ["S", 0.0, 2.25, 1.58], ["S", 0.0, -2.27, -1.59], ["Hf", -3.54, 0.0, -0.01], ["Hf", 3.54, -0.02, 0.0], ["Hf", 1.75, 3.09, 0.1], ["Hf", -1.75, 3.09, 0.1], ["Hf", -1.74, -3.11, -0.11], ["Hf", 1.76, -3.12, -0.11], ["S", 0.0, 4.19, -1.39], ["S", 0.0, -4.21, 1.38], ["S", -3.65, 2.07, 1.44], ["S", 3.66, 2.08, 1.45]], "-3": [["S", 1.22, -0.84, 1.72], ["S", 1.21, 1.36, -1.37], ["S", -0.73, -1.83, -1.25], ["Hf", 2.83, 0.27, 0.17], ["S", -0.73, 2.33, 1.56], ["Hf", 1.03, -2.78, 0.2], ["S", -2.64, -0.82, 1.67], ["S", -2.64, 1.35, -1.3], ["Hf", 1.01, 3.31, 0.18], ["S", 2.91, -1.85, -1.26], ["Hf", -2.53, -2.77, 0.23], ["S", 2.9, 2.37, 1.61], ["Hf", -2.51, 3.3, 0.15], ["Hf", -4.25, 0.27, 0.18], ["S", -0.73, -3.93, 1.63], ["S", 1.09, -0.78, -4.27]]}}}, "notes": {"on all the methods": ["Charges from +1 to −3 were calculated, in a supercell of 54 atoms whose images lie 10.9 Å apart. There, at one mean-value k-point, away from Γ, VASP relaxed 84 defect structures with PBEsol, and then, with r²SCAN+rVV10, the best at each charge that the defect held. A relaxation stops, often at its first step in the second functional, once it is predicted to gain under 4 meV more in the first or 8 meV in the second (16 after its first step), and that gain is counted. One that runs out of steps may have up to 50 meV left. The size correction (after Kumagai and Oba) uses a static permittivity of 5 to 36 by axis. Of the structures in PBEsol, 44 began from random distortions, at charges of +1, 0, −1, −2 and −3. Where PBEsol left other forms near the best there, the lowest few were relaxed in r²SCAN+rVV10 too. Last, twelve in PBEsol began from the best structure of a nearby charge. That stage, with its finds carried to nearby charges, lowered the first supercell's own state by 0.11 eV at +1 and 0.08 eV at 0. Since the first supercell's size can decide between close structures, nine more of them, at charges of +1, 0 and −3, were relaxed in r²SCAN+rVV10 in a larger one too. For the charge 0 such a structure lies 0.14 eV (8% of HSE06's gap) below the earlier choice there, and about level with it in the first supercell. It takes that one's place in both cells. A structure that was replaced didn't go on to the hybrids, in which it could be the lower.", "Only the nearest neighbours are listed, so longer bonds may be left out.", "Every value leaves out spin–orbit coupling, which in r²SCAN+rVV10 hardly changes the host's gap.", "The host was relaxed with its symmetry kept. On a coarser k-mesh that both codes took, VASP's gap with the supercell's PAW files differs from our DFT code's in HSE06 by −0.019 eV (−1.0%), and in DD-RSH-CAM by −0.070 eV (−3.4%). The conduction-band bottom is set by our DFT code's gap, so depths below it from VASP's cells would change by as much against VASP's own.", "DD-RSH-CAM's share of exact exchange comes from the electronic permittivity in r²SCAN, and wasn't made self-consistent. Fitted to the screening in the random-phase approximation on r²SCAN's bands, its inverse range is 1.31 Å⁻¹.", "The search can still miss a lower structure. In 91 settled defects of a random sample, twelve further random starting structures at each charge that they held lowered the least energy at some Fermi level by over 0.1 eV in 11, in r²SCAN's first supercell. The median of those falls was 0.4 eV (17% of the gap), and the largest 1.9 eV. Counting unstable charges too, 27 of 424 states fell by over 0.1 eV. This record's values include no such further random structures.", "At a charge of +1 and 0, the stage with random starts replaced the search's earlier state, for a gain of under 0.5 eV. That earlier state may not have gone on to any larger supercell or hybrid, where it could be the lower. ", "To scale any error here, 0.1 eV is 5.4% of this crystal's gap in HSE06. The tests and other runs of ours that the methods' notes cite mostly used earlier builds of the programs."], "on r²SCAN+rVV10": ["Aligned by the mean electrostatic potential, HSE06's valence-band top lies 0.30 eV below r²SCAN+rVV10's, and its conduction-band bottom 0.20 eV above r²SCAN+rVV10's, whose gap is 1.35 eV with the supercell's settings. Unless it is said below, a deep level stays put while those edges move, so its depth changes by that edge's shift.", "With r²SCAN+rVV10, VASP also relaxed the states that are stable or nearly so in a larger supercell, of 108 atoms whose images lie 13.9 Å apart, and corrected them likewise. That changed their energies by +0.24 eV at +1, +0.05 eV at 0, −0.06 eV at −1, −0.25 eV at −2 and −0.58 eV at −3. In that cell they and the perfect crystal were last relaxed with four k-points in place of one, which by itself changed their energies by up to 0.01 eV. The results include those changes, while the structures and the relaxation that follows a capture are the first cell's. Any other charge takes the change of the nearest one that was repeated, or of that one's earlier structure where the larger cell chose another. Counting from the valence-band top, and with the structures that the larger cell chose, the first cell alone gave (+1/0) at 0.26 eV; (0/−1) at 0.41 eV; (−1/−2) at 1.16 eV; (−2/−3) at 1.82 eV. A still larger cell might move (+1/0), (0/−1), (−1/−2) and (−2/−3) by up to as much again, either way.", "At a charge of −3, it has 3 S at 2.27 to 2.33 Å, where Hf had 6 S at 2.54 Å (of which 3 S are now 2.90 to 3.24 Å away), and lies 0.8 Å off the site. At a charge of −2, with one unpaired electron and 48% of the atoms' spin on one Cu, it has 6 S at 2.42 to 2.78 Å, where Hf had 6 S at 2.54 Å. At a charge of −1, with two unpaired electrons and 38% of the atoms' spin on one Cu, it has 6 S at 2.47 Å, where Hf had 6 S at 2.54 Å. At a charge of 0, with one unpaired electron and 75% of the atoms' spin on one Cu and two S, it has 6 S at 2.34 to 2.59 Å, where Hf had 6 S at 2.54 Å. At a charge of +1, it has 4 S at 2.21 to 2.33 Å, where Hf had 6 S at 2.54 Å (of which 2 S are now 2.92 to 3.77 Å away), and lies 1.1 Å off the site, and one S atom has moved 1.0 Å towards the defect's site, and two S have formed a bond of 2.12 Å.", "At a charge of −2 the defect can capture a hole from the valence-band top, which frees 0.96 eV. The atoms then move, by 4.2 amu^½ Å in mass-weighted distance, and give 0.54 eV to phonons, so the emission peaks at 0.42 eV. Of that relaxation, 0.23 eV is the correction for the cell's size, mostly for the ions' polarisation beyond it. The motion and its forces are only those within the cell. By the forces that set off that motion, the phonons' mean energy is 19 meV, and so the Huang–Rhys factor is 29. That makes the band 0.24 eV wide at half its height in the cold, and 0.40 eV at 300 K. The two states' parabolas cross 0.08 eV up, which is the classical barrier to capture without light. Any error in HSE06's gap passes into these energies. Stiff modes rule the phonons' mean energy, so the Huang–Rhys factor is a lower bound. This isn't the light of a transition within Cu's own d or f shells, which wasn't calculated. In our tests of an earlier version of this method in GaN, emission peaks were 0.15 to 0.9 eV too low, or 4 to 26% of its gap.", "Where Cu has a partly filled d or f shell, its levels are less sure, since r²SCAN misplaces such a shell. The spin isn't settled, since in the first supercell, with no unpaired electrons the charge of −1 lies only about 0.02 eV higher than with two. No sure result came of the search for a distortion that traps a hole at a charge of −3, so a lower state at a charge of −2 may have been missed.", "With the Fermi level less than 0.14 eV below the conduction-band bottom its energy is below zero, so it would form until it had pushed the Fermi level back.", "The level (+1/0) lies inside r²SCAN's own valence band, and would leave the gap if it moved with that edge to HSE06's. The level (+1/0) lies so near the valence-band top that the charge +1 may not be stable. The charge 0 is stable by only 0.12 eV, which is within this method's error, so it may not be stable at all.", "The chemical potentials rest on energies at 0 K in r²SCAN+rVV10, by our DFT code, of the elements, the host and any competing phases, each relaxed within its symmetry and searched for lower magnetic states in small cells. Those phases were picked from lists of known and predicted crystals by earlier calculations and learned potentials' estimates, so one may have been missed. Unmeasured cells that seem to be only the host with a little of the guest weren't counted."], "on HSE06": ["Our DFT code then relaxed the perfect cell and eight of the defect's structures in HSE06, on the same lattice but without dispersion forces. The perfect cell's atoms moved by up to 0.01 Å, which gained 0.01 eV, and the defect's structures were given the same moves beforehand. The valence-band top and the gap of 1.86 eV are HSE06's by our DFT code for the crystal's own cell, whose atoms were relaxed likewise, but on a k-mesh and with its symmetry kept. That widened the gap by 0.01 eV.", "At each structure's end our DFT code searched for a lower electronic state, with the net spin free. The atoms were held in that search, so it can miss a state that is lower only once they have moved. For the states that count it found none more than 0.03 eV lower.", "At a charge of 0 the defect was also relaxed from the structure and spin that it has in DD-RSH-CAM, which gave no clearly lower state that it holds tightly. At a charge of −3 the defect was also relaxed from the structure and spin that it has in DD-RSH-CAM, which gave no clearly lower state that it holds tightly.", "With r²SCAN+rVV10, VASP also relaxed the states that are stable or nearly so in a larger supercell, of 108 atoms whose images lie 13.9 Å apart, and corrected them likewise. That changed their energies by +0.24 eV at +1, +0.05 eV at 0, −0.06 eV at −1, −0.25 eV at −2 and −0.58 eV at −3. In that cell they and the perfect crystal were last relaxed with four k-points in place of one, which by itself changed their energies by up to 0.01 eV. HSE06 wasn't run in that cell, and its energies at those charges are given the same changes. A still larger cell might move a level by up to as much again, either way. Any other charge takes the change of the nearest one that was repeated, or of that one's earlier structure where the larger cell chose another.", "As the Fermi level rises through the gap, the defect's charge goes from +1 to −1, then −2, then −3. (+1/−1) lies 0.18 eV above the valence-band top and 1.69 eV below the conduction-band bottom. It takes more than one electron at once, but there the charge 0 lies 0.05 eV higher, so near that a negative U isn't shown. (−1/−2) lies 0.80 eV above the valence-band top and 1.06 eV below the conduction-band bottom. (−2/−3) lies 1.67 eV above the valence-band top and 0.20 eV below the conduction-band bottom.", "Counting from the valence-band top, the study from r²SCAN+rVV10's energies, in HSE06's gap of 1.85 eV on r²SCAN's structure, has (+1/0) at 0.07 eV; (0/−1) at 0.30 eV; (−1/−2) at 0.96 eV; (−2/−3) at 1.49 eV.", "At a charge of −3, it has 3 S at 2.29 to 2.36 Å, where Hf had 6 S at 2.55 Å (of which 3 S are now 2.93 to 3.23 Å away), and lies 0.8 Å off the site. At a charge of −2, with one unpaired electron and 48% of the atoms' spin on one Cu, it has 6 S at 2.42 to 2.78 Å, where Hf had 6 S at 2.55 Å. At a charge of −1, it has 4 S at 2.31 Å, where Hf had 6 S at 2.55 Å (of which 2 S are now 2.84 Å away). At a charge of +1, it has 4 S at 2.19 to 2.34 Å, where Hf had 6 S at 2.55 Å (of which 2 S are now 2.89 to 3.79 Å away), and lies 1.2 Å off the site, and one S atom has moved 0.9 Å towards the defect's site, and two S have formed a bond of 2.11 Å.", "The defect's own relaxation in HSE06 gained 0.06 eV at +1, 0.02 eV at 0, 0.02 eV at −1, 0.02 eV at −2 and 0.03 eV at −3.", "At a charge of −1 the defect can capture an electron from the conduction-band bottom, which frees 1.06 eV. The atoms then move, by 3.7 amu^½ Å in mass-weighted distance, and give 0.51 eV to phonons, so the emission peaks at 0.56 eV. Of that relaxation, 0.16 eV is the correction for the cell's size, mostly for the ions' polarisation beyond it. The motion and its forces are only those within the cell. By the forces that set off that motion, the phonons' mean energy is 30 meV, and so the Huang–Rhys factor is 17. That makes the band 0.29 eV wide at half its height in the cold, and 0.40 eV at 300 K. The two states' parabolas cross 0.15 eV up, which is the classical barrier to capture without light. Any error in HSE06's gap passes into these energies. Stiff modes rule the phonons' mean energy, so the Huang–Rhys factor is a lower bound. This isn't the light of a transition within Cu's own d or f shells, which wasn't calculated. This hybrid's light, as it's calculated here, wasn't checked against measurement. This capture's relaxation rests on one k-point in the first supercell, and has no usable check on more. ", "Where Cu has a partly filled d or f shell, its levels are less sure, since its starting structures and spins come from semilocal functionals, and a hybrid too can misplace such a shell. That near the conduction-band bottom, and at so high a charge, (−2/−3) may not lie in the gap at all, given the error of the correction for the cell's size. No sure result came of the search for a distortion that traps a hole at a charge of −3, so a lower state at a charge of −2 may have been missed."], "on DD-RSH-CAM": ["Our DFT code then relaxed the perfect cell and nine of the defect's structures in DD-RSH-CAM, on the same lattice but without dispersion forces. The perfect cell's atoms moved by up to 0.01 Å, which gained 0.02 eV, and the defect's structures were given the same moves beforehand. The valence-band top and the gap of 2.07 eV are DD-RSH-CAM's by our DFT code for the crystal's own cell, whose atoms were relaxed likewise, but on a k-mesh and with its symmetry kept. That hardly changed the gap. DD-RSH-CAM's share of exact exchange falls from 100% at short range to 13% at long range, which is the inverse of the crystal's electronic permittivity, and is half way between at 0.4 Å. Where a band edge is made of d levels whose shell isn't full, DD-RSH-CAM's gap can be far too wide: by 1 to 3 eV in the monoxides from MnO to NiO (Liu et al., 2020, J. Phys.: Condens. Matter 32, 015502). In our tests it is 0.7 eV too wide in TiO₂, whose shell is empty, and in LiCoO₂, whose cobalt has no moment, it is 6.5 eV where HSE06 gives 4.2.", "At each structure's end our DFT code searched for a lower electronic state, with the net spin free. The atoms were held in that search, so it can miss a state that is lower only once they have moved. At a charge of +1 it found a state 0.42 eV lower, with a net moment of 0.0 μB, which isn't counted, since a carrier is in a band or a wide orbital there, which gains too much by exchange with itself in so small a cell.", "At a charge of 0 the defect was also relaxed from the structure and spin that it has in HSE06, which gave no clearly lower state that it holds tightly. At a charge of −1 the defect was also relaxed from the structure and spin that it has in HSE06, which gave no clearly lower state that it holds tightly. At a charge of −3 the defect was also relaxed from the structure and spin that it has in HSE06, which gave no clearly lower state that it holds tightly.", "With r²SCAN+rVV10, VASP also relaxed the states that are stable or nearly so in a larger supercell, of 108 atoms whose images lie 13.9 Å apart, and corrected them likewise. That changed their energies by +0.24 eV at +1, +0.05 eV at 0, −0.06 eV at −1, −0.25 eV at −2 and −0.58 eV at −3. In that cell they and the perfect crystal were last relaxed with four k-points in place of one, which by itself changed their energies by up to 0.01 eV. DD-RSH-CAM wasn't run in that cell, and its energies at those charges are given the same changes. A still larger cell might move a level by up to as much again, either way. Any other charge takes the change of the nearest one that was repeated, or of that one's earlier structure where the larger cell chose another.", "As the Fermi level rises through the gap, the defect's charge goes from 0 to −1, then −2. (0/−1) lies 0.24 eV above the valence-band top and 1.83 eV below the conduction-band bottom. (−1/−2) lies 0.47 eV above the valence-band top and 1.60 eV below the conduction-band bottom. No positive state was found to be stable in the gap (though the crossing (+1/0) lies only 0.04 eV inside the valence band).", "Counting from the valence-band top, the study from r²SCAN+rVV10's energies, in HSE06's gap of 1.9 eV, has (+1/0) at 0.07 eV; (0/−1) at 0.30 eV; (−1/−2) at 0.96 eV; (−2/−3) at 1.49 eV. That puts (+1/0) 1.79 eV, (0/−1) 1.56 eV, (−1/−2) 0.89 eV and (−2/−3) 0.37 eV below HSE06's conduction-band bottom.", "At a charge of −2, with one unpaired electron and 77% of the atoms' spin on one Cu, it has 6 S at 2.45 to 2.75 Å, where Hf had 6 S at 2.55 Å. At a charge of −1, with two unpaired electrons and 42% of the atoms' spin on one Cu, it has 6 S at 2.46 to 2.54 Å, where Hf had 6 S at 2.55 Å. At a charge of 0, with one unpaired electron and 75% of the atoms' spin on one Cu and two S, it has 6 S at 2.36 to 2.82 Å, where Hf had 6 S at 2.55 Å, and lies 0.3 Å off the site.", "At a charge of +1 it can rearrange, but the best such structure that was found misses being stable by 0.04 eV where it comes nearest: it has 4 S at 2.20 to 2.36 Å, where Hf had 6 S at 2.55 Å (of which 2 S are now 2.89 to 3.83 Å away), and lies 1.2 Å off the site, and 2 S atoms have moved 0.7 to 0.9 Å towards the defect's site, and two S have formed a bond of 2.11 Å.", "The defect's own relaxation in DD-RSH-CAM gained 0.08 eV at +1, 0.30 eV at 0, 0.05 eV at −1, 0.03 eV at −2 and 0.10 eV at −3.", "At a charge of −1 the defect can capture an electron from the conduction-band bottom, which frees 1.60 eV. The atoms then move, by 3.3 amu^½ Å in mass-weighted distance, and give 0.40 eV to phonons, so the emission peaks at 1.20 eV. Of that relaxation, 0.16 eV is the correction for the cell's size, mostly for the ions' polarisation beyond it. The motion and its forces are only those within the cell. By the forces that set off that motion, the phonons' mean energy is 26 meV, and so the Huang–Rhys factor is 15. That makes the band 0.24 eV wide at half its height in the cold, and 0.35 eV at 300 K. The two states' parabolas cross 0.91 eV up, which is the classical barrier to capture without light. Any error in DD-RSH-CAM's gap passes into these energies. Stiff modes rule the phonons' mean energy, so the Huang–Rhys factor is a lower bound. This isn't the light of a transition within Cu's own d or f shells, which wasn't calculated. This hybrid's light, as it's calculated here, wasn't checked against measurement.", "Where Cu has a partly filled d or f shell, its levels are less sure, since its starting structures and spins come from semilocal functionals, and a hybrid too can misplace such a shell. No sure result came of the search for a distortion that traps a hole at a charge of −3, so a lower state at a charge of −2 may have been missed.", "The charge −1 is stable by only 0.11 eV, which is within this method's error, so it may not be stable at all.", "The search can miss holes that are trapped on separate anions, and the hybrid was given a further start for them only where its notes say so, on one choice of atoms. So a state with several holes may lie lower than any here, by some tenths of an eV or more, which would move or add levels on the valence band's side."]}, "run_times": ["HSE06 single point, with a search for lower states, in our DFT code, 2 runs (54 atoms): 369 to 734 s each on 8 vCPUs (AMD EPYC, Intel Xeon).", "HSE06 relaxation, with a search for lower states, in our DFT code, 9 runs (54 atoms): 183 to 2,159 s each on 8 vCPUs (AMD EPYC, Intel Xeon).", "HSE06 band edges of the host in our DFT code, 2 runs (3 atoms): 8 to 14 s each on 16 vCPUs (AMD EPYC, Intel Xeon).", "HSE06 relaxation of the host's own cell in our DFT code (3 atoms): 13 s on 8 vCPUs (Intel Xeon).", "DD-RSH-CAM single point, with a search for lower states, in our DFT code, 2 runs (54 atoms): 1,355 to 1,456 s each on 8 vCPUs (AMD EPYC, Intel Xeon).", "DD-RSH-CAM relaxation, with a search for lower states, in our DFT code, 10 runs (54 atoms): 277 to 5,842 s each on 8 vCPUs (AMD EPYC, Intel Xeon).", "DD-RSH-CAM band edges of the host in our DFT code, 2 runs (3 atoms): 10 to 20 s each on 16 vCPUs (AMD EPYC, Intel Xeon).", "DD-RSH-CAM relaxation of the host's own cell in our DFT code (3 atoms): 11 s on 8 vCPUs (AMD EPYC).", "HSE06 single point of a reference in our DFT code, 2 runs (1 to 2 atoms): 14 to 97 s each on 8 vCPUs (AMD EPYC, Intel Xeon).", "r²SCAN+rVV10 single point, with a search for lower states, in our DFT code, 6 runs (54 atoms): 51 to 377 s each on 8 vCPUs (AMD EPYC, Intel Xeon).", "r²SCAN+rVV10 single point of a reference in our DFT code, 2 runs (1 to 2 atoms): 3 to 7 s each on 8 vCPUs (AMD EPYC).", "G₀W₀ of the host in our DFT code (3 atoms): 27 s on 16 vCPUs (Intel Xeon).", "G₀W₀ of a doped supercell in our DFT code (54 atoms): 285 s on 16 vCPUs (Intel Xeon)."]}